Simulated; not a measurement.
{"formula": "NbSeI3", "space_group": "C2/c", "property": "refractive index and optical absorption", "method": {"name": "r²SCAN+rVV10 by independent particles, moved to HSE06's gap, without excitons, local fields, phonons or spin–orbit coupling", "program": "dft", "known_error": "In our tests on 54 crystals with direct gaps over 1.2 eV, it missed the refractive index measured below the gap by 3% on average, while Abbe numbers were about a quarter too high, and absorption near the edge was often only half the measured."}, "notes": ["Local fields would lower the index and the absorption most for light polarised perpendicular to its chains. If p, d or f levels of I form a band edge, spin–orbit coupling mixes them, which can brighten a weak or forbidden transition, though not one that parity forbids.", "The onsets share the error of HSE06's gap. We have no test on such crystals, and in our tests on other compounds of early transition metals HSE06 was usually wider than the measured gap, mostly an edge of absorption, by 0.4 to 1.0 eV.", "Coordinates of k are in the reciprocal axes of the conventional cell."], "caution": "Some of these results are doubtful; see the notes after them.", "structure": {"cell": {"a": 7.122, "b": 14.005, "c": 13.749, "beta": 99.65}, "sites": [["Nb", "8f", 0.0678, 0.0611, 0.1568], ["Se", "8f", 0.1541, 0.1919, 0.2952], ["I", "8f", 0.1263, 0.3525, 0.9088], ["I", "8f", 0.1564, 0.1015, 0.5338], ["I", "8f", 0.2551, 0.0555, 0.8085]], "relaxed_in": "r²SCAN+rVV10", "starting_structure": "a calculated one from the Materials Project"}, "values": {"refractive_index_at_long_wavelengths": 2.76, "electronic_permittivity": 7.62, "refractive_index_at_589_nm": 3.47, "refractive_index_at_589_nm_by_polarisation": {"along b": 2.92, "along c": 3.47, "perpendicular to the bc plane": 3.94}, "birefringence_at_long_wavelengths": 0.406, "birefringence_at_589_nm": 1.013, "abbe_number": null, "onset_of_direct_absorption_at_1_per_μm_eV": 1.64, "onset_above_band_gap_eV": 0.13, "onset_of_direct_absorption_at_10_per_μm_eV": 2.15, "direct_absorption_at_589_nm_per_μm": 6.3, "efficiency_of_an_ideal_solar_cell_0.5_μm_thick_by_direct_absorption_percent": 27.1}, "ground_state": {"method": "r²SCAN+rVV10", "program": "dft", "energy_above_hull_meV_per_atom": 2, "magnetic_order": "none"}, "notes_on_the_results": {"notes": ["Every transition is moved up by 0.63 eV, which makes the least direct gap 1.52 eV, as in HSE06. That is also its band gap, to within 0.02 eV.", "The transition across r²SCAN+rVV10's least direct gap, at the zone-boundary point k = (0, 1, 0), is forbidden or nearly so: its Kane energy 2|p|²/m is under 0.01 eV. The first transition at that point whose mean Kane energy is 1 eV or more lies 0.91 eV higher.", "The polarisations' onsets lie close together: their spread, from where one reaches 1 per μm to where all do, is 0.07 eV.", "Up to 9 eV, the mean ε₂, smoothed by 0.1 eV, has peaks of 7.0 at 2.6 eV, 7.4 at 3.2 eV, 5.7 at 3.9 eV and 7.9 at 5.1 eV.", "Light of 589 nm lies above the direct gap, so the index there is the real part of a complex one, which we haven't tested and which can change fast with the wavelength. The mean index rises by 0.0465 from 656 to 486 nm, for an Abbe number of 53.3, which doesn't count, since the crystal absorbs at or near those wavelengths.", "Sunlight (AM1.5G) offers 28.9 mA/cm² above the band gap of 1.50 eV, of which a film 500 nm thick on a mirror, with no reflection at its front, absorbs 24.5. With only the radiative loss of a perfect absorber with that gap, a film's efficiency would be 27.1%.", "The remaining notes are on the crystal's structure and ground state.", "At its size, the gap in r²SCAN+rVV10 is typically 20 to 40% too narrow, by our tests, and can be under half the real one."]}, "run_times": {"this_property": ["HSE06 single point with band energies (20 atoms, 12 k-points, bands at 7 k-points): 43 s on 32 vCPUs (AMD EPYC).", "r²SCAN+rVV10 single point with independent-particle optics (20 atoms, 60 k-points, 30-point k-mesh for the optics, 296 bands, k·p interpolation between the k-points): 78 s on 16 vCPUs (AMD EPYC).", "r²SCAN+rVV10 single point with independent-particle optics (20 atoms, 60 k-points, 1 k-point for the optics, 53 empty bands): 50 s on 16 vCPUs (AMD EPYC).", "Together these used 57 vCPU-minutes."]}}